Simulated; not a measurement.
{"formula": "RbKCoBr4", "space_group": "P2_1/m", "property": "magnetic ground state among collinear orders", "method": {"name": "r²SCAN+U+rVV10 (U = 2.3 eV on Co)", "program": "dft", "known_error": "On oxides and halides with a U in our tests, it told rightly whether a magnet has a net moment or is an antiferromagnet in 158 of 184, missed measured ordered moments by 0.3 μB on average, and gave an order to 10 of 11 that really have none. Its competing phases and elements may have used any of our builds. Put on one zero, their energies agreed within 0.13 meV per atom in nine of ten, but about one magnetic run in fifty ended in another state."}, "notes": ["The moments are spins alone, and a site's is that within a sphere whose radius is about 0.4 of its atom's shortest bond.", "A label such as Br1 counts that element's sites, in the structure's order.", "In our tests on five chlorides and bromides, the gap in r²SCAN with a U was up to 1.5 eV too narrow."], "caution": "Some of these results are doubtful; see the notes after them.", "values": {"magnetic_order": "antiferromagnetic", "kind_of_order_is_decided_in_this_method": true, "net_moment_μB_per_formula_unit": 0.0, "site_moments_μB": {"Co": [2.59, -2.59], "Br1": [0.04, -0.04], "Br2": [0.04, -0.04], "Br3": [0.04, -0.04]}, "list_of_orders": [{"order": "the ground state's order (spins opposed in half of the Co–Co pairs at 5.90 Å, half at 6.53 Å, half at 6.67 Å and all at 7.11 Å)", "energy_meV_per_magnetic_atom": -1.5}, {"order": "spins opposed in half of the Co–Co pairs at 5.90 Å, half at 6.53 Å, half at 6.67 Å and none at 7.11 Å", "energy_meV_per_magnetic_atom": -1.5}, {"order": "spins opposed in none of the Co–Co pairs at 5.90 Å, all at 6.53 Å, all at 6.67 Å and all at 7.11 Å", "energy_meV_per_magnetic_atom": -0.6}, {"order": "spins opposed in all of the Co–Co pairs at 5.90 Å, all at 6.53 Å, all at 6.67 Å and none at 7.11 Å", "energy_meV_per_magnetic_atom": -0.6}, {"order": "parallel spins", "energy_meV_per_magnetic_atom": 0}]}, "structure": {"cell": {"a": 7.106, "b": 7.361, "c": 9.428, "beta": 109.46}, "sites": [["Rb", "2e", 0.2154, 0.25, 0.4228], ["K", "2e", 0.288, 0.25, 0.9548], ["Co", "2e", 0.7078, 0.25, 0.797], ["Br", "2e", 0.891, 0.25, 0.0634], ["Br", "2e", 0.9127, 0.25, 0.6387], ["Br", "4f", 0.5161, 0.4943, 0.2601]], "relaxed_in": "r²SCAN+U+rVV10 (U = 2.3 eV on Co)", "starting_structure": "a calculated one from the Alexandria database"}, "ground_state": {"method": "r²SCAN+U+rVV10", "program": "dft", "energy_above_hull_meV_per_atom": 0}, "notes_on_the_results": {"notes": ["By their coarse meshes of k-points, the list's energies can be several meV off.", "Spins are opposed in half of the Co–Co pairs at 5.90 Å and in half at 6.53 Å. The spins form alternating (110) layers, 5.0 Å apart.", "This is the lowest state found from 11 collinear starts. The list's distances and energies, per Co, are from rougher runs with fewer k-points, on the structure relaxed from parallel spins. With the full k-points, and relaxed only where that promised a gain, this state lies 1.5 meV per Co below parallel spins. Relaxing this order promised next to no gain, so its structure is the one to which the parallel start relaxed. The list leaves out further states, from −0.5 up.", "The electrons with a U may settle in several states, and this is the lowest that a search found in this cell."]}}